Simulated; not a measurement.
{"title": "I* + H* → HI(g), at facing atoms of two dimer rows (Ge–I and Ge–H) on Si(001)-2×1", "sort": "recombinative desorption", "process": "epitaxy on Si from the vapour, or its doping, pretreatment or contamination", "equation": "I* + H* → HI(g)", "surface": "Si(001)-2×1: rows of dimers, eight to a cell. It is clean but for the reacting site. The site is facing atoms of two dimer rows (Ge and Ge), of which the first bears I and the second H. In the equation, * marks a group on the surface.", "series": [{"series": "recombinative desorption, as the reaction changes (crystal: Si; face: (001)-2×1; cover of the other sites: none; site: facing atoms of two dimer rows; site's atoms: Ge and Ge)", "what_changes": "the reaction", "here": "I* + H* → HI(g), at facing atoms of two dimer rows (Ge–I and Ge–H)"}, {"series": "recombinative desorption, as the site changes (reaction: I* + H* → HI(g); crystal: Si; face: (001)-2×1; cover of the other sites: none; site's atoms: Ge and Ge)", "what_changes": "the site", "here": "at facing atoms of two dimer rows (Ge–I and Ge–H)"}, {"series": "recombinative desorption, as the site's atoms change (reaction: I* + H* → HI(g); crystal: Si; face: (001)-2×1; cover of the other sites: none; site: facing atoms of two dimer rows)", "what_changes": "the site's atoms", "here": "at facing atoms of two dimer rows (Ge–I and Ge–H)"}, {"series": "recombinative desorption, as the cover of the other sites changes (reaction: I* + H* → HI(g); crystal: Si; face: (001)-2×1; at facing atoms of two dimer rows (Ge–I and Ge–H))", "what_changes": "the cover of the other sites", "here": "none"}], "method": {"slab": "The slab has 7 atomic layers, and was built at the bulk's r²SCAN+rVV10 lattice constants. Its lowest two layers are held, as is the underside's ending of H. The top's reconstruction and cover were chosen, and weren't tested against others. For this record DFT relaxed all but the 64 held atoms of the slab's 146 (Ge₂Si₁₁₀H₃₃I), in a periodic cell of 15.37 by 15.37 Å at 90° (2.36 nm²) that is 25 Å high.", "dft": "Plane-wave PAW DFT in our DFT code, with a cutoff of 510 eV (around which the plane waves fade out), the single k-point (0.25, 0.25), Gaussian smearing of 0.02 eV and a dipole correction. Each gas is one molecule in a box, at the same cutoff. Structures were converged on r²SCAN+rVV10's own forces, to 0.03 eV/Å unless a doubt says otherwise, by our optimiser, in which a learned potential only chooses the next point. Each energy is then a single point with a search for lower electronic states, magnetic ones included. The values in HSE06-D3(BJ), rev-vdW-DF2 and RPBE are such single points on r²SCAN+rVV10's structures, and not those methods' own minima or saddles. RPBE has no dispersion term, so can put a state that dispersion binds, as it does a large adsorbed molecule, far too high.", "search": "Paths were searched with the potential PET-MAD (PET-MAD-S 1.6, learned from r²SCAN without spin), with D3(BJ) added. From 1 choice of reacting atoms it relaxed 80 poses with the bonds half made, tried to climb from 4 of them to saddles, and drove the bonds from 10 other starts, and found 10 paths, repeats included. One of the lowest paths was then tried in DFT. A lower path, or another reaction altogether, may exist.", "zero_point_terms": "They are harmonic, from the vibrations of 10 atoms at and around the reacting bonds, with all the others held. Each is for r²SCAN+rVV10's own states, and needn't suit a method whose value is between others.", "warnings": "The optimiser's points go through the program's interface for dynamics, which can warn of a trajectory's energy whenever the search jumps to an unrelated structure. A real change of electronic state at a given structure shows against its single point, and is then listed as a doubt."}, "known_errors": ["This sort of step missed our check against measurements. Against 6 measured barriers to the desorption of H₂ from Si, Ge and diamond, and of HCl and HBr from Ge, with zero-point terms added and the lowest of our mechanisms for each, r²SCAN+rVV10 was off by 0.33 eV on average (15% of their mean size), and too high in 4. On the same structures the error was 0.34 eV (15%) in HSE06-D3(BJ), 0.43 eV (19%) in rev-vdW-DF2, 0.49 eV (21%) in RPBE. Of 8 differences over 0.3 eV between those cases, r²SCAN+rVV10 had the right sign in 8, and was off by 0.63 eV (39%) on average. Most of the references rest on desorption peaks with an assumed prefactor, and are uncertain by about 15%. The largest misses, on diamond, are each for one mechanism. ", "In 94 random steps of this kind, a second search with two to four times the tries found a path more than 0.1 eV lower, or one with no barrier, in 6, where barriers averaged 1.0 eV. Six slower ones hadn't ended, and neither search can find a mechanism that wasn't among its routes.", "On our structures, mostly of non-metals, VASP's single points repeated 133 of r²SCAN+rVV10's barriers to 0.008 eV on average (1% of their mean size), and 159 reaction energies to 0.012 eV (1%). A finer k-mesh moved such values by under 0.01 eV on average (under 1%), and by 0.17 eV at most.", "Energies are electronic ones, extrapolated to no smearing, with no zero-point, thermal or entropy terms and no spin–orbit coupling. They hold for this slab and coverage, and the slab's size wasn't varied for this case."], "doubts": ["Some of these results are doubtful; see the notes after them."], "reacting_bonds": {"site_and_mechanism": "the two groups join and leave", "bonds_to_form": ["I145–H146"], "bonds_to_break": ["Ge10–H146"], "bonds_free_to_break_or_stay": ["Ge11–I145"]}, "outcome": "No saddle was found. The atoms were dragged into the product's bonding, and fell out of it when they were let go. So as far as it was followed, the step needs only the rise to the products apart. The rest of the way to the gas wasn't calculated.", "values": [{"quantity": "rise with no saddle", "definition": "The energy of the products apart less that of the surface before the step. r²SCAN+rVV10 found no saddle on the way. The other methods didn't test for one.", "eV": {"r²SCAN+rVV10": 2.14, "HSE06-D3(BJ)": 2.14, "rev-vdW-DF2": 1.61, "RPBE": 1.2}, "agreement": "The slab's 3 methods with dispersion span 0.53 eV, or 25% of r²SCAN+rVV10's value.", "zero_point_term_to_add_eV": {"r²SCAN+rVV10": -0.09}}, {"quantity": "reaction energy", "definition": "The energy of the products apart less that of the surface before the step. It's negative where the step releases energy. The surface after is the lowest of 3 relaxed forms.", "eV": {"r²SCAN+rVV10": 2.14, "HSE06-D3(BJ)": 2.14, "rev-vdW-DF2": 1.61, "RPBE": 1.2}, "agreement": "The slab's 3 methods with dispersion agree on the sign, and span 0.53 eV, or 25% of r²SCAN+rVV10's value. RPBE, without dispersion, has the same sign as r²SCAN+rVV10.", "zero_point_term_to_add_eV": {"r²SCAN+rVV10": -0.09}}], "notes": ["HSE06-D3(BJ)'s values are less sure, since the program warned of the surface before the step and the surface after the step (dispersion reference change)."], "states": {"about": "All of these are r²SCAN+rVV10's, unless a key names another method. An atom's number is its place in the cell, and a bonded neighbour is any atom within about 1.3 times the sum of the covalent radii, which at a saddle can be a mere contact. Energies count from the surface before the step, with any arriving gas far away. Stiff vibrations are the harmonic ones above 1300 cm⁻¹, of the atoms around the reacting bonds alone. Bader's charges are left out where their basins were doubtful, and on a slab with covalent bonds between like atoms, where their signs can mislead. Löwdin's are on another scale, and are too positive by the electrons that their orbitals miss, as their mean shows. Atoms' moments are Hirshfeld's. A slab's gap and edges are those of the whole thin slab at its k-points, surface states and underside included, so they aren't the material's own. Those points omit Γ, so they can overstate even the slab's gap, and serve only to compare states. Where a molecule has no bound empty level, its LUMO is a state of its box. The dipole is the whole cell's, and is positive where its positive end is on top.", "in_order": [{"state": "the surface before the step", "is": "a minimum", "energy_eV": 0.0, "lengths_Å": {"I145–H146": 3.79, "Ge10–H146": 1.53, "Ge11–I145": 2.56}, "stiff_vibrations_per_cm": [2091], "bonded_neighbours_Å": {"Ge10": "H146 1.53, Si26 2.40, Si22 2.40, Si9 2.43", "Ge11": "Si23 2.40, Si27 2.40, Si12 2.46, I145 2.56", "I145": "Ge11 2.56", "H146": "Ge10 1.53"}, "loewdin_charges_e": {"Ge10": 0.07, "Ge11": 0.08, "I145": -0.12, "H146": 0.01, "mean of all atoms": 0.04}, "moments_muB": {"cell": 0.0, "Si9": 0.58, "Si12": -0.57}, "gap_eV": {"r²SCAN+rVV10": 0.6, "HSE06-D3(BJ)": 0.92}, "band_edges_from_the_vacuum_eV": {"r²SCAN+rVV10": {"highest_filled": -5.3, "lowest_empty": -4.7}, "HSE06-D3(BJ)": {"highest_filled": -5.45, "lowest_empty": -4.53}}, "dipole_e_Å": -0.39}, {"state": "the path's start", "is": "a minimum", "energy_eV": 0.23, "lengths_Å": {"I145–H146": 3.67, "Ge10–H146": 1.53, "Ge11–I145": 2.58}}, {"state": "the path's end", "is": "no minimum, but the point to which the atoms were dragged", "energy_eV": 1.92, "lengths_Å": {"I145–H146": 1.62, "Ge10–H146": 3.34, "Ge11–I145": 4.43}}, {"state": "the surface after the step", "is": "a minimum", "bonded_neighbours_Å": {"Ge10": "Si9 2.45, Si22 2.47, Si26 2.47", "Ge11": "Si27 2.38, Si23 2.38, Si12 2.41"}, "loewdin_charges_e": {"Ge10": -0.16, "Ge11": 0.17, "mean of all atoms": 0.04}, "gap_eV": {"r²SCAN+rVV10": 0.61, "HSE06-D3(BJ)": 0.99}, "band_edges_from_the_vacuum_eV": {"r²SCAN+rVV10": {"highest_filled": -5.33, "lowest_empty": -4.73}, "HSE06-D3(BJ)": {"highest_filled": -5.49, "lowest_empty": -4.5}}, "dipole_e_Å": -0.29}, {"state": "the leaving gas", "is": "a molecule of HI", "lengths_Å": {"I145–H146": 1.61}, "stiff_vibrations_per_cm": [2318], "bonded_neighbours_Å": {"I145": "H146 1.61", "H146": "I145 1.61"}, "loewdin_charges_e": {"I145": -0.04, "H146": 0.11, "mean of all atoms": 0.04}, "homo_lumo_gap_eV": {"r²SCAN+rVV10": 5.61, "HSE06-D3(BJ)": 6.19}}]}, "structures": {"about": "Positions in Å of the reacting groups and the atoms that hold them, with the vacuum along +z. The slab is periodic in its plane, so two bonded atoms may be printed a cell apart. The minima and saddles are r²SCAN+rVV10's.", "the path's start": "Si9 0.75 7.69 14.56; Ge10 3.14 7.69 15.02; Ge11 8.46 7.69 14.96; Si12 10.94 7.69 15.37; Si22 3.80 5.77 13.75; Si23 7.83 5.68 13.80; Si26 3.80 9.61 13.75; Si27 7.83 9.70 13.80; I145 7.10 7.69 17.16; H146 3.49 7.69 16.51", "the surface after the step": "Si9 0.96 7.68 14.56; Ge10 3.26 7.69 15.41; Ge11 8.66 7.69 14.61; Si12 10.97 7.69 15.30; Si22 3.75 5.87 13.81; Si23 7.79 5.62 13.79; Si26 3.75 9.51 13.81; Si27 7.79 9.75 13.79"}, "notes_on_the_results": {"doubts": ["A further relaxation, which began with an unpaired electron on each lone dangling bond, lowered the surface before the step by 0.23 eV in r²SCAN+rVV10, and the values use that form. The way to it wasn't calculated, and any other state with two such bonds may be too high by about as much."]}, "run_times": ["relaxations with the learned potential PET-MAD and D3(BJ) (146 atoms): 92 s on 8 vCPUs (AMD EPYC).", "r²SCAN+rVV10 relaxation in our DFT code, with the learned potential PET-MAD choosing the steps, 9 runs (144 to 148 atoms): 70 to 560 s each on 16 vCPUs (AMD EPYC, Intel Xeon).", "r²SCAN+rVV10 single point in our DFT code, with a search for lower electronic states, 11 runs (144 to 146 atoms): 150 to 1,124 s each on 16 vCPUs (AMD EPYC, Intel Xeon).", "search for the step's paths with the learned potential PET-MAD and D3(BJ) (146 atoms): 1,001 s on 16 vCPUs (AMD EPYC).", "r²SCAN+rVV10 search for saddles and their ends in our DFT code, with the learned potential PET-MAD choosing the steps (146 atoms): 1,999 s on 16 vCPUs (Intel Xeon).", "r²SCAN+rVV10 relaxation of a molecule in our DFT code, with the learned potential PET-MAD choosing the steps (2 atoms): 16 s on 8 vCPUs (AMD EPYC).", "r²SCAN+rVV10 single point of a molecule in our DFT code, with a search for lower electronic states (2 atoms): 18 s on 8 vCPUs (AMD EPYC).", "rev-vdW-DF2 single point of a molecule in our DFT code, with a search for lower electronic states (2 atoms): 24 s on 8 vCPUs (AMD EPYC 9755).", "RPBE single point of a molecule in our DFT code, with a search for lower electronic states (2 atoms): 7 s on 8 vCPUs (AMD EPYC 9755).", "HSE06-D3(BJ) single point of a molecule in our DFT code, with a search for lower electronic states (2 atoms): 14 s on 8 vCPUs (AMD EPYC 9755).", "rev-vdW-DF2 single point in our DFT code, with a search for lower electronic states, 2 runs (144 to 146 atoms): 74 to 369 s each on 16 vCPUs (AMD EPYC, Intel Xeon).", "RPBE single point in our DFT code, with a search for lower electronic states, 2 runs (144 to 146 atoms): 91 to 626 s each on 16 vCPUs (Intel Xeon).", "HSE06-D3(BJ) single point in our DFT code, with a search for lower electronic states, 2 runs (144 to 146 atoms): 20 to 27 s each on one H100.", "r²SCAN+rVV10 force constants by finite differences in our DFT code, 2 runs (144 to 146 atoms): 824 to 3,245 s each on 16 vCPUs (AMD EPYC).", "r²SCAN+rVV10 force constants by finite differences in our DFT code (2 atoms): 22 s on 8 vCPUs (AMD EPYC)."]}